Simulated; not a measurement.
{"formula": "SbP2O7", "space_group": "P2_1", "property": "Bader charges", "method": {"name": "r²SCAN, with Bader's analysis of the density", "program": "our DFT code", "known_error": "In our tests on over 100 crystals, our DFT code's and VASP's mean charges of an element differed by 0.01 e in the median, and by about 0.3 e at most, in perchlorates, where our DFT code's match a calculation with all the electrons."}, "notes": ["Sites are numbered by element in the order of the structure's list, and are given only where an element's atoms differ by 0.05 e or more.", "A Bader charge is not an oxidation state: in a salt it's usually smaller, and in an alloy it also counts how the atoms share the space.", "Our own script averages the atoms' charges, and gives any maximum of the density on a bond between two like atoms of a non-metal or metalloid to those atoms.", "The values leave out spin–orbit coupling.", "The remaining notes are on the crystal's structure and ground state.", "r²SCAN can choose the wrong magnetic order, or give one to a crystal that really has none."], "caution": "The crystal's structure or ground state is in some doubt; see the notes after the results.", "values": {"mean_charges_e": {"Sb": 2.67, "P": 3.88, "O": -1.49}, "charges_of_unlike_sites_e": {"O1": -1.47, "O2": -1.47, "O3": -1.48, "O4": -1.47, "O5": -1.48, "O6": -1.6, "O7": -1.46}, "mean_basin_volumes_Å3": {"Sb": 12.0, "P": 2.9, "O": 16.6}}, "structure": {"cell": {"a": 4.97, "b": 8.376, "c": 7.171, "beta": 109.05}, "sites": [["Sb", "2a", 0.2177, 0, 0.2253], ["P", "2a", 0.2052, 0.7302, 0.596], ["P", "2a", 0.3986, 0.3181, 0.02], ["O", "2a", 0.0543, 0.1961, 0.3407], ["O", "2a", 0.1141, 0.8241, 0.4049], ["O", "2a", 0.1848, 0.4542, 0.9779], ["O", "2a", 0.2664, 0.1523, 0.008], ["O", "2a", 0.3719, 0.5791, 0.5881], ["O", "2a", 0.4095, 0.8489, 0.7562], ["O", "2a", 0.4092, 0.82, 0.1078]], "relaxed_in": "r²SCAN", "starting_structure": "a calculated one from the Materials Project"}, "ground_state": {"method": "r²SCAN", "program": "our DFT code", "energy_above_hull_meV_per_atom": 69, "magnetic_order": "antiferromagnetic"}, "notes_on_the_results": {"notes": ["The basins leave out 5% of the cell, where the density is under 0.001 electrons per bohr³.", "The remaining notes are on the crystal's structure and ground state.", "The crystal lies 69 meV per atom above another structure of this formula, one from the Materials Project in space group Pna2_1.", "In r²SCAN, a gap as narrow as this crystal's is often half the real one, or less.", "By the formula's charges, its Sb has a partly filled s shell, so in the real crystal those ions may split into two valences, and have no moments. In our tests the lowest forms of BaBiO₃, SrBiO₃ and BiO₂ had two Bi sites and no moments."]}, "run_times": {"this_property": ["Our DFT code, r²SCAN single point with Bader charges (20 atoms, 144 k-points, spin-polarised): 68 s on 16 vCPUs (AMD EPYC)."]}}